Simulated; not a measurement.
{"formula": "RbNa2LiCl4", "space_group": "Cmcm", "property": "electric field gradients and quadrupole couplings", "method": {"name": "r²SCAN+rVV10", "program": "dft", "known_error": "In our tests on 74 crystals, 83 quadrupole couplings of various elements lay typically 10% from the measured ones, and within 25% four times in five, though small ones can be far off."}, "notes": ["The gradients are for atoms at rest. Vzz is the tensor's principal value of largest size. A coupling is the size of eQVzz/h, for the isotope's tabulated quadrupole moment Q (Stone, IAEA, INDC(NDS)-0833, 2021). A site's number counts its element's sites in the structure's order.", "The remaining notes are on the crystal's structure and ground state.", "The gap of a halide in r²SCAN+rVV10 is typically 25 to 35% too narrow, by our tests."], "caution": "Some of these results are doubtful; see the notes after them.", "structure": {"cell": {"a": 4.046, "b": 13.844, "c": 13.709}, "sites": [["Rb", "4c", 0, 0.1109, 0.25], ["Na", "8f", 0, 0.3704, 0.0477], ["Li", "4c", 0, 0.84, 0.25], ["Cl", "4a", 0, 0, 0], ["Cl", "4c", 0, 0.4273, 0.25], ["Cl", "8f", 0, 0.2578, 0.6153]], "relaxed_in": "r²SCAN+rVV10", "starting_structure": "a calculated one from the Alexandria database"}, "values": {"sites": {"Rb": {"Vzz_1e21_V_per_m2": -1.14, "asymmetry": 0.78, "isotope": "87Rb", "quadrupole_coupling_size_MHz": 3.68, "highest_NQR_line_MHz": 2.02}, "Na": {"Vzz_1e21_V_per_m2": 0.25, "asymmetry": 0.03, "isotope": "23Na", "quadrupole_coupling_size_MHz": 0.636, "highest_NQR_line_MHz": 0.318}, "Li": {"Vzz_1e21_V_per_m2": 0.026, "asymmetry": 0.98, "isotope": "7Li", "quadrupole_coupling_size_MHz": 0.025, "highest_NQR_line_MHz": 0.014}, "Cl1": {"Vzz_1e21_V_per_m2": 1.07, "asymmetry": 0.96, "Vzz_axis": "along a", "isotope": "35Cl", "quadrupole_coupling_size_MHz": 2.12, "highest_NQR_line_MHz": 1.21}, "Cl2": {"Vzz_1e21_V_per_m2": 2.13, "asymmetry": 0.08, "Vzz_axis": "along a", "isotope": "35Cl", "quadrupole_coupling_size_MHz": 4.2, "highest_NQR_line_MHz": 2.1}, "Cl3": {"Vzz_1e21_V_per_m2": 1.78, "asymmetry": 0.2, "Vzz_axis": "at 20° to its shortest bond (to Li)", "isotope": "35Cl", "quadrupole_coupling_size_MHz": 3.52, "highest_NQR_line_MHz": 1.77}}}, "ground_state": {"method": "r²SCAN+rVV10", "program": "dft", "energy_above_hull_meV_per_atom": 13, "magnetic_order": "none"}, "notes_on_the_results": {"notes": ["By Löwdin's projections, Cl1's p orbital along the axis of Vzz holds 1.92 electrons, and the two across it 1.93 each on average; Cl2's p orbital along the axis of Vzz holds 1.91 electrons, and the two across it 1.94 each on average; Cl3's p orbital along the axis of Vzz holds 1.92 electrons, and the two across it 1.94 each on average. These counts move charge from anions to cations, so they compare only between sites with like neighbours, and to about 0.03 electron. In our tests an imbalance of under 0.2 electron followed the gradient poorly.", "Where the asymmetry is near 1, Vzz's sign and axis say little."]}, "run_times": {"this_property": ["r²SCAN+rVV10 single point with electric field gradients (16 atoms, 96 k-points): 26 s on 4 vCPUs (Intel Xeon).", "r²SCAN+rVV10 single point (16 atoms, 96 k-points): 33 s on 4 vCPUs (Intel Xeon).", "Together these used 3.9 vCPU-minutes."]}}